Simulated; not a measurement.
{"formula": "AgCu3O2", "space_group": "R-3m", "property": "point defect", "of": {"defect": "Cl on O's site"}, "method": {"name": "DD-RSH-CAM supercell at one k-point, with the atoms held where r²SCAN left them after a search in PBEsol, and corrected for its size", "program": "VASP 6.6.1, with our DFT code for the band gap and the permittivities, and pydefect 0.10.1 for the correction", "known_error": "Seventeen donors' levels were 0.19 eV from measured ones on average, but the six deeper than 0.1 eV were 0.4 off and the worst 1.7."}, "notes": ["Charges from +1 to −1 were calculated, in a supercell of 54 atoms whose images lie 9.8 Å apart. There, at one mean-value k-point, away from Γ, VASP relaxed twelve defect structures with PBEsol, and then, with r²SCAN, the best at each charge that the defect held. A relaxation stops, often at its first step in the second functional, once it is predicted to gain under 4 meV more in the first or 8 meV in the second, and that gain is counted. One that runs out of steps may have up to 50 meV left. The size correction (after Kumagai and Oba) uses a static permittivity of 7.6 to 10.5 by axis.", "Only the nearest neighbours are listed, so longer bonds may be left out.", "The remaining notes are on the crystal's structure and ground state.", "r²SCAN binds monovalent Cu in oxides too weakly against divalent Cu and the metal, by about 0.1 eV for each Cu atom in our test against measurement. So it makes Cu₂O unstable against CuO and Cu, though the real one is stable.", "r²SCAN puts Cu's and Ag's filled d levels too high, so such a compound's gap is typically 0.8 to 1.5 eV too narrow, and can close."], "caution": "Some of these results are doubtful; see the notes after them.", "structure": {"cell": {"a": 5.671, "c": 9.123}, "sites": [["Ag", "3a", 0, 0, 0], ["Cu", "9e", 0.5, 0, 0], ["O", "6c", 0, 0, 0.2457]], "relaxed_in": "r²SCAN", "starting_structure": "a calculated one from the Open Quantum Materials Database"}, "values": {"host_band_gap_eV": 2.33, "stable_charges": null, "transition_levels": [{"charges": "+1/0", "above_valence_band_eV": null, "below_conduction_band_eV": null}]}, "ground_state": {"method": "r²SCAN", "program": "our DFT code", "energy_above_hull_meV_per_atom": 77, "magnetic_order": "none"}, "notes_on_the_results": {"notes": ["VASP then ran DD-RSH-CAM on three of the defect's structures and on the perfect cell, with the atoms held. Those are the states that were stable in r²SCAN or might become so, and the hybrid hasn't tested any other charge. The valence-band top is the perfect cell's highest level, moved by r²SCAN's step from its k-point to the true top, and the gap of 2.3 eV is DD-RSH-CAM's by our DFT code. DD-RSH-CAM's share of exact exchange falls from 100% at short range to 13% at long range, which is the inverse of the crystal's electronic permittivity, and is half way between at 0.4 Å. In our tests DD-RSH-CAM gives Cu₂O its measured gap, but makes those of CuCl, CuBr and CuI 0.5 to 0.8 eV too wide.", "A charge of −1 isn't counted, since its last carriers may belong to the host, and stay near the defect only in so small a cell. But it may be a real state of the defect.", "As the Fermi level rises through the gap, the defect's charge seems to go from +1 to 0, then −1. (+1/0) isn't settled, and came out 0.98 eV above the valence-band top and 1.35 eV below the conduction-band bottom. (0/−1) isn't settled, and came out 2.25 eV above the valence-band top and 0.08 eV below the conduction-band bottom.", "Counting from the valence-band top, the study from r²SCAN's energies, in HSE06's gap of 1.9 eV, has (+1/0) at 1.07 eV. That puts (+1/0) 0.88 eV below HSE06's conduction-band bottom.", "At a charge of +1, it has 3 Cu at 2.19 to 2.28 Å and 1 Ag at 2.54 Å, where O had 3 Cu at 1.82 Å and 1 Ag at 2.24 Å, and 2 Cu atoms have moved 0.9 to 1.0 Å off their sites. At a charge of 0, with one unpaired electron, it has 1 Ag at 2.42 Å and 3 Cu at 2.43 Å, where O had 3 Cu at 1.82 Å and 1 Ag at 2.24 Å, and 3 Cu atoms have moved 1.0 Å off their sites. At a charge of −1, it has 1 Ag at 2.37 Å and 3 Cu at 2.63 Å, where O had 3 Cu at 1.82 Å and 1 Ag at 2.24 Å, and lies 0.4 Å off the site, and 3 Cu atoms have moved 1.0 to 1.1 Å off their sites.", "At a charge of 0 the host's own atoms have taken moments in the hybrid, which the runs without spin lack. That can make it far too stable, so these levels and energies can't be trusted. At a charge of −1 the extra electrons spread widely from each of the search's usual starting structures that settled in PBEsol, whose conduction band lies too low. So four distorted starting structures were relaxed again at a k-point where that band lies 0.26 eV higher. The lowest structure that kept those electrons localised gave no such state back at the usual k-point, with its atoms held. A DX centre isn't ruled out.", "The remaining notes are on the crystal's structure and ground state.", "The crystal's relaxation moved far from the starting structure."]}, "run_times": {"this_property": ["Our DFT code, r²SCAN DFPT permittivity and Born charges with their ground state (6 atoms, 7×7×7 k-mesh, further k-points of its own for the field's response): 13 s on 16 vCPUs (AMD EPYC).", "Our DFT code, RPA@r²SCAN dielectric matrix at one q-point with its ground state (6 atoms, 9 k-points, 760 empty bands, 150 eV screening cutoff): 21 s on 4 vCPUs (Intel Xeon).", "Our DFT code, DD-RSH-CAM single point (6 atoms, 175 k-points): 40 s on 16 vCPUs (Intel Xeon).", "Our DFT code, DD-RSH-CAM's screened stand-in single point with band energies (6 atoms, 175 k-points, bands at 4 k-points): 37 s on 16 vCPUs (AMD EPYC).", "Our DFT code, r²SCAN single point (6 atoms, 5×5×5 k-mesh): 5 s on 4 vCPUs (Intel Xeon).", "Our DFT code, HSE06 single point with band energies (6 atoms, 175 k-points, bands at 4 k-points): 43 s on 16 vCPUs (AMD EPYC).", "Our DFT code, r²SCAN single point with band energies (6 atoms, 200 k-points, bands at 4 k-points): 5 s on 4 vCPUs (Intel Xeon).", "Our DFT code, r²SCAN DFPT Γ-point phonons, permittivity and Born charges with their ground state (6 atoms, 7×7×7 k-mesh, further k-points of its own for the field's response): 22 s on 16 vCPUs (AMD EPYC).", "pydefect, finite-size charge corrections, 13 runs: 2 to 3 s each on 4 vCPUs, summing to 29 s.", "Its runs, timed or not, include those on the perfect crystal, and the semilocal search for the defect's structures."]}}